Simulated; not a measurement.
{"formula": "BiNi2ScO6", "space_group": "R3", "property": "electronic permittivity and Born charges", "method": {"name": "HSE06 perturbation theory, with the ions held, on the structure from r²SCAN+U (U = 2.4 eV on Ni), in its magnetic order", "program": "dft", "known_error": "In our tests of HSE06 on 15 magnetic insulators, beside four in which it gave no value or didn't finish, the electronic permittivity was typically 6% from the measured one, and no crystal's mean error was much over 10%, except in two compounds of Eu, whose values were 20 and 51% too high."}, "notes": ["The indices and the reflectance, at normal incidence, hold well below the gap and above the vibrations, and the polarisability is by Clausius and Mossotti's relation. A single permittivity is a mean over directions, and the single index and the reflectance follow from the mean electronic permittivity. The principal indices are listed lowest first, and the birefringence is their spread.", "Tensors have x along a and y in the plane of a and b, and a Born tensor is that of the atom at its site's listed position, with a row for each direction of the field. An element's sites are numbered in the structure's order.", "The structure's stability wasn't tested in HSE06.", "The values leave out spin–orbit coupling.", "The remaining notes are on the crystal's structure and ground state.", "In our tests on oxides of divalent Mn or Ni, the gap in r²SCAN with a U was mostly too narrow, by up to 1.8 eV.", "r²SCAN+U can choose the wrong magnetic order, or give one to a crystal that really has none."], "structure": {"cell": {"a": 5.264, "c": 14.206}, "sites": [["Bi", "3a", 0, 0, 0], ["Ni", "3a", 0, 0, 0.2038], ["Ni", "3a", 0, 0, 0.7028], ["Sc", "3a", 0, 0, 0.4963], ["O", "9b", 0.0357, 0.6751, 0.7697], ["O", "9b", 0.0375, 0.3615, 0.2703]], "relaxed_in": "r²SCAN+U (U = 2.4 eV on Ni)", "starting_structure": "a calculated one from the Alexandria database"}, "values": {"electronic_permittivity": 4.96, "refractive_index": 2.23, "principal_refractive_indices": [2.192, 2.246, 2.246], "birefringence": 0.053, "reflectance_below_the_gap": 0.145, "electronic_polarisability_Å3_per_formula_unit": 15.4, "electronic_permittivity_tensor": [[5.04, 0, 0], [0, 5.04, 0], [0, 0, 4.81]], "born_charges_e": [{"site": "Bi", "mean": 4.82, "tensor": [[4.82, -0.26, 0], [0.26, 4.82, 0], [0, 0, 4.82]]}, {"site": "Ni1", "mean": 2.0, "tensor": [[1.91, -0.16, 0], [0.16, 1.91, 0], [0, 0, 2.2]]}, {"site": "Ni2", "mean": 1.9, "tensor": [[2.02, 0.07, 0], [-0.07, 2.02, 0], [0, 0, 1.67]]}, {"site": "Sc", "mean": 4.23, "tensor": [[4.24, 0.76, 0], [-0.76, 4.24, 0], [0, 0, 4.21]]}, {"site": "O1", "mean": -2.19, "tensor": [[-2.38, -0.32, 0.24], [-0.24, -2.02, 0.56], [0.27, 0.74, -2.19]]}, {"site": "O2", "mean": -2.12, "tensor": [[-2.16, -0.34, 0.6], [-0.13, -2.1, 0], [0.58, -0.02, -2.11]]}]}, "ground_state": {"method": "r²SCAN+U", "program": "dft", "energy_above_hull_meV_per_atom": 7, "magnetic_order": "ferrimagnetic"}, "notes_on_the_results": {"notes": ["The remaining notes are on the crystal's structure and ground state.", "Its opposed Ni moments are equal, as in an antiferromagnet, and it counts as ferrimagnetic only because no symmetry relates their sites."]}, "run_times": {"this_property": ["HSE06 single point (10 atoms, 50 k-points, spin-polarised): 23 s on 16 vCPUs (AMD EPYC).", "HSE06 DFPT permittivity and Born charges with their ground state (10 atoms, 50 k-points, further k-points of its own for the field's response, spin-polarised): 3.3 min on 16 vCPUs (AMD EPYC).", "Together these used 59 vCPU-minutes."]}}